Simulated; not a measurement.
{"material": "amorphous SiO₂/largely crystalline HfO₂ with an oxide layer of 50% Be and 50% Ga", "family": "dipole layers between amorphous silica and largely crystalline hafnia", "design": {"dopant": "Be", "codopant": "Ga", "share": 50}, "added_cations_1e14_per_cm2": {"Be": 3.63, "Ga": 3.63}, "method": "Learned potentials made this structure. NEP89 quenched the two films, and PET-MAD relaxed them, and then, with every mass set to 25 u, melted the middle of the stack at 5000 K, held it at 3200 K for 4.5 ps, cooled it to 1400 K in 9 ps and then to 100 K, and relaxed it. r²SCAN at 500 eV (PAW, Γ point, dipole correction) then relaxed it for up to 12 steps, towards 0.12 eV/Å. Atoms tagged 0 stayed where the potentials put them, and those tagged 2 moved as one body. The undoped stacks' and crystalline oxides' values were calculated beforehand in the DFT code, with the same PAW files. A threshold shift is the vacuum step of a blank, which is the same stack with a layer of HfO₂, less this stack's.", "check_against_measurements": "This method missed its check: for six elements, differences between mean shifts were 0.32 V off, where 0.25 was allowed and predicting no change gives 0.44. That supports a large change's direction, and not its size. The other quantities are unchecked. No measured shift was compared for Be. No measured shift was compared for Ga.", "limits": "There is no silicon channel, gate metal or fixed charge, and the layer was put at the interface by hand. The potentials have no explicit long-range electrostatics. PET-MAD's energies favour large dipoles more than r²SCAN's do, so it probably exaggerates differences between layers. The slab's free faces can set its gap. The melt's height is fixed by an assumed volume for each oxide, which the added thickness mostly repeats.", "note": "This is one small glass. Its step scatters from glass to glass by 0.6 to 1.2 V, depending on the layer, so only the mean of many is a prediction. A state's shares are as the DFT code divides it among the atoms, and another division would give other shares.", "zero_of_the_shifts": "The blank only adds HfO₂ to HfO₂, which should shift nothing, yet its vacuum step lies 0.26 ± 0.05 V from that of the stack with no layer, for an unknown cause. So the zero of these shifts is unsure by about that much, and those from the blank were mostly more negative than the measured ones.", "threshold_shift_of_all_cells_V": {"mean": 0.03, "standard_error": 0.076, "cells": 126, "mean_from_the_stack_with_no_layer": 0.293}, "r2SCAN": {"vacuum_step_hafnia_less_silica_eV": -1.11, "slab_gap_eV": 3.992, "highest_filled_state_shares": {"O": 0.94, "Si": 0.01, "Hf": 0.01, "Be": 0.0, "Ga": 0.04}, "lowest_empty_state_shares": {"O": 0.37, "Si": 0.0, "Hf": 0.62, "Be": 0.0, "Ga": 0.0}, "threshold_shift_V": 0.656, "largest_force_left_eV_per_angstrom": 0.113, "dopants": {"Be": {"effective_coordination_number": 3.42, "oxygen_bond_angstrom": 1.593, "share_of_its_oxygens_on_Si": 0.38, "share_of_its_oxygens_on_Hf": 0.77}, "Ga": {"effective_coordination_number": 3.8, "oxygen_bond_angstrom": 1.85, "share_of_its_oxygens_on_Si": 0.43, "share_of_its_oxygens_on_Hf": 0.71}}, "Si_O_Si_bridges": 41, "oxygens_on_one_Si": 13, "O_O_bonds": 0}, "structure_from_the_learned_potentials": {"cell_angstrom": [10.5, 10.5, 28.0], "elements": "O O Si Si Si O O O Si O O Si O O Si O Si O Si Si O O O O O Si O Si O O O O Si O Si Si O O Si O O O O Si O O O O O O Si O O Si O O O O O O Si O Si O Si Si O O O Si Si O O O O O O O Hf O O Hf O Hf O Hf Hf O Hf O Hf Hf O O Hf O O O Hf O O O O O O Hf O O Hf O O Hf O O Hf O Hf O Hf O Hf Hf Hf O Hf O Hf O O O Hf O O O O O O O O O Hf O O Hf O O Be O Ga O Ga O Be O Ga Ga O O O Be Be O", "tags": "111000111001100110111010000111100000001000100111101011110011111010111000221111211121221112211211222122211221112111112111122122111212121122111112111111111111111111", "positions_angstrom": [[5.494, 10.07, 11.137], [1.654, 2.846, 9.952], [0.872, 6.345, 11.17], [5.177, 0.056, 6.766], [10.236, 8.836, 7.152], [8.065, 0.122, 8.465], [0.148, 3.058, 14.596], [3.852, 8.886, 12.789], [6.559, 3.031, 10.897], [1.141, 4.42, 7.546], [4.697, 5.555, 5.586], [0.35, 1.628, 13.84], [8.178, 2.781, 10.875], [2.021, 5.082, 5.181], [1.091, 3.98, 5.979], [4.273, 8.561, 15.602], [4.965, 10.057, 12.696], [6.965, 6.523, 6.729], [8.916, 9.813, 9.555], [5.101, 5.33, 9.381], [1.13, 6.144, 9.549], [5.476, 10.496, 8.329], [8.228, 6.598, 9.165], [4.266, 1.364, 6.367], [8.49, 2.088, 6.736], [3.159, 6.142, 5.711], [2.283, 10.496, 5.396], [5.179, 0.51, 9.842], [0.624, 4.972, 12.0], [10.41, 2.04, 12.325], [5.73, 6.841, 9.791], [9.384, 10.019, 6.356], [2.674, 8.983, 5.909], [4.204, 9.258, 6.487], [2.622, 1.268, 6.379], [8.585, 3.684, 6.393], [8.774, 4.814, 7.573], [2.877, 6.382, 7.299], [2.399, 1.662, 9.383], [6.706, 0.15, 6.16], [2.934, 7.616, 5.028], [1.292, 8.655, 6.741], [1.616, 8.363, 14.268], [8.154, 0.487, 6.887], [1.854, 2.555, 5.801], [8.5, 8.685, 13.329], [3.47, 5.142, 9.336], [6.098, 9.87, 13.859], [5.987, 4.448, 10.41], [9.471, 7.399, 6.959], [4.81, 2.44, 13.426], [7.084, 4.106, 5.802], [7.648, 6.726, 11.781], [8.998, 1.561, 11.586], [5.97, 1.898, 9.908], [7.818, 8.807, 10.228], [10.009, 3.853, 5.546], [5.543, 4.683, 7.949], [3.489, 6.504, 13.944], [10.116, 7.373, 11.489], [8.944, 7.276, 12.635], [5.767, 2.367, 14.771], [2.758, 7.792, 13.18], [2.164, 1.002, 7.939], [7.272, 7.25, 10.277], [2.068, 5.464, 8.362], [8.02, 1.781, 15.711], [3.579, 0.827, 10.046], [5.892, 2.889, 12.341], [8.352, 6.4, 7.592], [6.032, 5.204, 6.476], [10.206, 9.215, 8.733], [9.377, 3.33, 21.328], [1.871, 10.191, 20.709], [9.963, 1.777, 19.403], [4.818, 6.783, 17.536], [9.648, 6.364, 13.862], [10.01, 3.651, 17.157], [3.314, 8.591, 21.158], [5.333, 9.219, 18.365], [7.592, 4.523, 19.261], [0.528, 6.913, 15.449], [9.956, 8.675, 22.972], [5.884, 3.724, 20.03], [1.902, 1.596, 22.634], [3.083, 1.555, 20.971], [5.033, 6.792, 15.381], [5.002, 5.708, 20.039], [6.396, 0.49, 15.749], [4.131, 3.373, 21.124], [8.689, 1.412, 21.123], [0.581, 0.106, 19.02], [10.267, 6.31, 17.185], [6.813, 4.747, 21.868], [5.96, 10.432, 19.999], [4.567, 0.617, 16.578], [9.768, 7.025, 21.087], [7.215, 7.738, 22.899], [5.939, 6.611, 21.947], [2.092, 10.361, 17.322], [9.882, 10.166, 20.833], [1.507, 3.547, 20.834], [1.983, 8.643, 22.788], [10.033, 0.365, 17.117], [9.986, 8.58, 15.906], [0.628, 6.917, 22.548], [1.725, 6.807, 20.849], [2.031, 1.734, 19.154], [6.183, 7.428, 18.965], [2.376, 5.173, 18.87], [1.894, 5.022, 22.857], [3.589, 8.918, 17.385], [4.136, 4.938, 15.924], [7.514, 0.415, 17.639], [8.552, 9.037, 17.458], [4.713, 3.546, 18.262], [8.722, 5.235, 21.089], [6.851, 1.959, 20.32], [0.743, 3.45, 18.792], [4.261, 0.969, 13.041], [1.044, 6.965, 18.749], [3.026, 5.168, 21.148], [0.514, 3.379, 22.528], [9.946, 0.285, 14.258], [8.384, 8.534, 21.494], [9.898, 1.414, 22.816], [0.873, 10.029, 15.61], [10.178, 5.151, 19.399], [7.645, 9.034, 19.389], [7.382, 10.328, 21.492], [3.539, 1.908, 17.655], [9.918, 5.205, 22.869], [7.735, 7.099, 17.669], [5.399, 8.383, 20.71], [7.425, 6.829, 20.524], [10.434, 8.691, 18.663], [3.944, 6.758, 22.209], [4.31, 0.015, 21.396], [4.48, 1.214, 19.285], [8.277, 3.887, 13.393], [8.612, 5.141, 17.612], [2.843, 8.221, 19.218], [1.934, 3.086, 17.026], [0.69, 10.264, 22.422], [6.579, 7.143, 14.387], [8.072, 0.8, 12.639], [8.693, 1.231, 16.97], [1.985, 7.504, 16.927], [7.463, 3.361, 14.888], [3.537, 3.407, 13.523], [3.894, 5.146, 17.762], [9.537, 0.402, 10.564], [7.123, 8.581, 14.314], [2.133, 7.165, 11.837], [2.963, 4.735, 14.526], [9.968, 4.427, 13.293], [7.399, 4.615, 16.205], [1.7, 1.001, 14.491], [7.421, 9.233, 15.78], [8.777, 10.209, 13.388], [0.722, 3.634, 16.015], [1.316, 5.034, 15.252]]}, "structure_after_r2SCAN": {"cell_angstrom": [10.5, 10.5, 28.0], "elements": "O O Si Si Si O O O Si O O Si O O Si O Si O Si Si O O O O O Si O Si O O O O Si O Si Si O O Si O O O O Si O O O O O O Si O O Si O O O O O O Si O Si O Si Si O O O Si Si O O O O O O O Hf O O Hf O Hf O Hf Hf O Hf O Hf Hf O O Hf O O O Hf O O O O O O Hf O O Hf O O Hf O O Hf O Hf O Hf O Hf Hf Hf O Hf O Hf O O O Hf O O O O O O O O O Hf O O Hf O O Be O Ga O Ga O Be O Ga Ga O O O Be Be O", "tags": "111000111001100110111010000111100000001000100111101011110011111010111000221111211121221112211211222122211221112111112111122122111212121122111112111111111111111111", "positions_angstrom": [[5.504, 10.111, 11.094], [1.532, 2.733, 10.008], [0.78, 6.363, 11.09], [5.177, 0.056, 6.766], [10.236, 8.836, 7.152], [8.065, 0.122, 8.465], [0.016, 3.093, 14.485], [3.81, 8.863, 12.634], [6.452, 3.036, 10.834], [1.141, 4.42, 7.546], [4.697, 5.555, 5.586], [0.241, 1.676, 13.721], [8.059, 2.747, 10.743], [2.021, 5.082, 5.181], [1.091, 3.98, 5.979], [4.229, 8.501, 15.446], [4.904, 10.053, 12.618], [6.965, 6.523, 6.729], [8.903, 9.794, 9.543], [5.064, 5.344, 9.363], [1.088, 6.167, 9.486], [5.476, 10.496, 8.329], [8.192, 6.585, 9.158], [4.266, 1.364, 6.367], [8.49, 2.088, 6.736], [3.159, 6.142, 5.711], [2.283, 10.496, 5.396], [5.105, 0.524, 9.811], [0.515, 4.987, 11.903], [10.274, 2.119, 12.228], [5.672, 6.869, 9.729], [9.384, 10.019, 6.356], [2.674, 8.983, 5.909], [4.204, 9.258, 6.487], [2.622, 1.268, 6.379], [8.585, 3.684, 6.393], [8.774, 4.814, 7.573], [2.877, 6.382, 7.299], [2.314, 1.584, 9.421], [6.706, 0.15, 6.16], [2.934, 7.616, 5.028], [1.292, 8.655, 6.741], [1.576, 8.39, 14.146], [8.154, 0.487, 6.887], [1.854, 2.555, 5.801], [8.425, 8.708, 13.227], [3.436, 5.121, 9.332], [6.029, 9.858, 13.778], [5.931, 4.497, 10.431], [9.471, 7.399, 6.959], [4.694, 2.41, 13.341], [7.084, 4.106, 5.802], [7.566, 6.725, 11.725], [8.892, 1.57, 11.497], [5.772, 1.979, 9.82], [7.775, 8.805, 10.184], [10.009, 3.853, 5.546], [5.543, 4.683, 7.949], [3.431, 6.491, 13.794], [10.028, 7.394, 11.404], [8.862, 7.29, 12.556], [5.622, 2.362, 14.712], [2.707, 7.796, 13.065], [2.164, 1.002, 7.939], [7.209, 7.261, 10.227], [2.068, 5.464, 8.362], [7.919, 1.772, 15.571], [3.495, 0.728, 10.055], [5.815, 2.821, 12.28], [8.352, 6.4, 7.592], [6.032, 5.204, 6.476], [10.206, 9.215, 8.733], [9.304, 3.333, 21.158], [1.798, 10.194, 20.539], [9.892, 1.781, 19.237], [4.754, 6.733, 17.376], [9.561, 6.372, 13.769], [9.931, 3.688, 16.998], [3.24, 8.594, 20.987], [5.282, 9.195, 18.185], [7.503, 4.533, 19.082], [0.476, 6.93, 15.32], [9.882, 8.678, 22.802], [5.811, 3.718, 19.865], [1.828, 1.599, 22.464], [3.009, 1.557, 20.801], [4.988, 6.734, 15.234], [4.932, 5.711, 19.889], [6.302, 0.472, 15.654], [4.057, 3.376, 20.953], [8.615, 1.415, 20.953], [0.51, 0.11, 18.854], [10.187, 6.333, 17.032], [6.739, 4.75, 21.698], [5.895, 10.426, 19.822], [4.445, 0.549, 16.444], [9.694, 7.028, 20.916], [7.141, 7.74, 22.729], [5.866, 6.614, 21.777], [2.003, 10.348, 17.163], [9.809, 10.169, 20.662], [1.433, 3.55, 20.664], [1.909, 8.645, 22.617], [9.939, 0.383, 16.972], [9.946, 8.599, 15.765], [0.555, 6.92, 22.377], [1.652, 6.809, 20.679], [1.96, 1.743, 18.985], [6.099, 7.404, 18.805], [2.302, 5.168, 18.704], [1.821, 5.025, 22.687], [3.533, 8.923, 17.207], [4.049, 4.886, 15.749], [7.419, 0.422, 17.518], [8.489, 9.027, 17.321], [4.622, 3.545, 18.104], [8.648, 5.237, 20.918], [6.777, 1.963, 20.147], [0.655, 3.457, 18.631], [4.152, 0.93, 12.994], [0.979, 6.968, 18.587], [2.952, 5.17, 20.978], [0.44, 3.382, 22.358], [9.853, 0.321, 14.127], [8.311, 8.537, 21.324], [9.824, 1.417, 22.646], [0.789, 10.067, 15.454], [10.096, 5.149, 19.242], [7.574, 9.026, 19.234], [7.308, 10.33, 21.322], [3.451, 1.902, 17.488], [9.845, 5.208, 22.698], [7.663, 7.102, 17.515], [5.325, 8.385, 20.54], [7.352, 6.834, 20.36], [10.376, 8.693, 18.511], [3.87, 6.761, 22.039], [4.236, 0.018, 21.225], [4.404, 1.21, 19.108], [8.141, 3.92, 13.269], [8.519, 5.155, 17.443], [2.789, 8.229, 19.051], [1.851, 3.093, 16.861], [0.616, 10.267, 22.252], [6.543, 7.136, 14.283], [7.956, 0.824, 12.548], [8.596, 1.226, 16.833], [1.94, 7.471, 16.781], [7.345, 3.343, 14.758], [3.434, 3.395, 13.36], [3.788, 5.119, 17.568], [9.507, 0.376, 10.565], [7.057, 8.582, 14.218], [2.04, 7.179, 11.743], [2.866, 4.735, 14.351], [9.841, 4.434, 13.172], [7.278, 4.615, 16.064], [1.602, 1.057, 14.347], [7.374, 9.24, 15.657], [8.675, 10.234, 13.284], [0.641, 3.665, 15.87], [1.241, 5.044, 15.106]]}, "run_times": ["melt and quench of 2 cells with the learned potential PET-MAD, 64 runs (162 atoms): 2,162 to 5,181 s each on 4 vCPUs (AMD EPYC, Intel Xeon).", "r²SCAN relaxation, 127 runs (162 atoms): 99 to 544 s each on 16 vCPUs (AMD EPYC, Intel Xeon).", "HSE06 single point, 4 runs (162 atoms): 390 to 727 s each on 16 vCPUs (AMD EPYC, Intel Xeon)."]}